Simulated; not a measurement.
{"formula": "SrCaSn2S4", "space_group": "P2/m", "property": "effective masses", "method": {"name": "r²SCAN+rVV10 without spin–orbit coupling or phonons, as the bare bands' conductivity masses, averaged over each edge's carriers at 300 K", "program": "The DFT code and BoltzTraP2 26.3.1", "known_error": "In our tests against HSE06 with spin–orbit coupling, r²SCAN's mean masses were 8% off for the electrons of 12 semiconductors and 13% off for the holes of nine, which were mostly too light."}, "notes": ["A carrier's mass is the harmonic mean over directions.", "The distance to the next band is the least at one k-point, among the states within 0.1 eV of the edge.", "Spin–orbit coupling on its heavy atoms can change the masses markedly.", "Coordinates of k are in the reciprocal axes of the conventional cell.", "The remaining notes are on the crystal's structure and ground state.", "The gap in r²SCAN+rVV10 is typically 20 to 30% too narrow, by our tests."], "values": {"electron_mass_mₑ": 0.33, "electron_masses_by_direction_mₑ": {"along a": 0.25, "along b": 0.26, "normal to the ab plane": 0.89}, "electron_density_of_states_mass_mₑ": 0.35, "effective_density_of_conduction_states_at_300_K_per_cm3": 5.3e+18, "conduction_bottom_at": "zone-boundary point k = (0, 0, 0.5)", "distance_to_the_next_conduction_band_eV": 0.64, "hole_mass_mₑ": 0.37, "hole_masses_by_direction_mₑ": {"at 6° from the normal to the ab plane": 0.32, "at 6° from a": 0.4, "along b": 0.42}, "hole_density_of_states_mass_mₑ": 0.35, "effective_density_of_valence_states_at_300_K_per_cm3": 5.2e+18, "valence_top_at": "zone-boundary point k = (0, 0, 0.5)", "distance_to_the_next_valence_band_eV": 0.66}, "structure": {"cell": {"a": 7.148, "b": 4.126, "c": 7.2, "beta": 109.29}, "sites": [["Sr", "1a", 0, 0, 0], ["Ca", "1e", 0.5, 0.5, 0], ["Sn", "1f", 0, 0.5, 0.5], ["Sn", "1g", 0.5, 0, 0.5], ["S", "2m", 0.259, 0, 0.7557], ["S", "2n", 0.257, 0.5, 0.2484]], "relaxed_in": "r²SCAN+rVV10", "starting_structure": "a calculated one from the Alexandria database"}, "ground_state": {"method": "r²SCAN+rVV10", "program": "dft", "energy_above_hull_meV_per_atom": 105, "magnetic_order": "none"}, "run_times": {"this_property": ["r²SCAN+rVV10 single point with band energies, 2 runs (8 atoms, 54 k-points): 7 s (bands at 14 k-points) and 21 s (bands at 78 k-points) on 4 vCPUs (AMD EPYC).", "r²SCAN+rVV10 single point with band energies, 4 runs (8 atoms, 54 k-points): from 8 s to 9 s (both of those: bands at 320 k-points) on 16 vCPUs (AMD EPYC), summing to 35 s.", "BoltzTraP2, band interpolation and Boltzmann transport (8 atoms, 2 bands, 591 irreducible k-points): 26 s on 4 vCPUs (AMD EPYC).", "Together these used 13 vCPU-minutes."]}}